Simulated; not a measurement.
{"formula": "C6H9ClN2O6S", "space_group": "P2_1", "property": "orbital make-up of the electronic states", "method": {"name": "r²SCAN+rVV10, with Löwdin's projections of the states", "program": "our DFT code", "known_error": "In our tests on 61 crystals, our DFT code and VASP agreed within 0.05 eV on a centre and 1 point on a share nine times in ten, but another choice of orbitals often changes a share by 10 to 60% of itself, and typically moves a centre by 0.1 eV, or by 0.3 for an early metal's d and 0.7 for a metal's p."}, "notes": ["Our DFT code projects the states on free atoms' orbitals, made orthogonal by Löwdin's method, and our own script averages over energy, so counts and shares are approximate.", "A shell's centre is the mean energy of the middle 80% of its filled states, over all its element's atoms, and its marks are the means around their 10% and 90% points. Its count includes its share of the bonds, so a formally empty shell has one too.", "What a shell has below the lowest energy that is counted, as in the 2s bands of N, O and F, is left out, so its count can be short.", "Energies are from the valence-band top, and states are counted down to −12 eV. A shell may have gaps between its marks, so its centre is a mean and needn't be a level. Weight in a distant band can pull a mark far out, and the centre too.", "The shares of the highest filled and the lowest empty state are means over any states that are degenerate with them. Those within 0.3 eV can differ, since a flatter band nearby can outweigh that state.", "The rest of the states lies in shells that aren't named, such as most elements' outer s, or in no orbital, as between the atoms.", "The remaining notes are on the crystal's structure and ground state.", "In a crystal of molecules, the gap in r²SCAN+rVV10 was typically 35 to 45% narrower than by G₀W₀ in our tests."], "structure": {"cell": {"a": 4.805, "b": 10.358, "c": 9.669, "beta": 94.26}, "sites": [["C", "2a", 0.0015, 0, 0.4771], ["C", "2a", 0.0703, 0.0321, 0.3446], ["C", "2a", 0.0669, 0.6338, 0.7232], ["C", "2a", 0.2013, 0.5708, 0.4615], ["C", "2a", 0.2731, 0.7043, 0.6638], ["C", "2a", 0.3407, 0.6726, 0.5309], ["H", "2a", 0.0574, 0.2637, 0.1318], ["H", "2a", 0.1096, 0.1258, 0.8041], ["H", "2a", 0.105, 0.9211, 0.5329], ["H", "2a", 0.1734, 0.1127, 0.1093], ["H", "2a", 0.1574, 0.6495, 0.9348], ["H", "2a", 0.1785, 0.7228, 0.1923], ["H", "2a", 0.2285, 0.9781, 0.2954], ["H", "2a", 0.3777, 0.783, 0.7203], ["H", "2a", 0.5014, 0.7258, 0.482], ["O", "2a", 0.1063, 0.3882, 0.9313], ["O", "2a", 0.1622, 0.4048, 0.2622], ["O", "2a", 0.4343, 0.0554, 0.7231], ["O", "2a", 0.4642, 0.8073, 0.9709], ["O", "2a", 0.4716, 0.3426, 0.787], ["O", "2a", 0.4939, 0.0213, 0.059], ["N", "2a", -0.007, 0.6672, 0.8627], ["N", "2a", 0.1002, 0.6313, 0.1856], ["S", "2a", 0.2736, 0.5321, 0.2895], ["Cl", "2a", 0.4057, 0.3891, 0.9222]], "relaxed_in": "r²SCAN+rVV10", "starting_structure": "a measured one from the Crystallography Open Database"}, "values": {"filled_shells": {"C 2p": {"electrons_per_atom": 2.9, "centre_eV": -4.16, "lower_mark_eV": -9.1, "upper_mark_eV": -0.4}, "H 1s": {"electrons_per_atom": 0.6, "centre_eV": -6.25, "lower_mark_eV": -9.5, "upper_mark_eV": -2.8}, "O 2p": {"electrons_per_atom": 4.8, "centre_eV": -2.89, "lower_mark_eV": -7.4, "upper_mark_eV": -0.6}, "N 2p": {"electrons_per_atom": 4.1, "centre_eV": -5.96, "lower_mark_eV": -9.0, "upper_mark_eV": -1.1}, "S 3p": {"electrons_per_atom": 1.6, "centre_eV": -6.79, "lower_mark_eV": -9.8, "upper_mark_eV": -3.7}, "Cl 3p": {"electrons_per_atom": 1.4, "centre_eV": -7.45, "lower_mark_eV": -8.1, "upper_mark_eV": -5.7}}, "shares_within_0.3_eV_of_the_valence_band_top_percent": {"C 2p": 71, "O 2p": 14, "N 2p": 13, "H 1s": 1, "the rest": 1}, "shares_within_0.3_eV_of_the_conduction_band_bottom_percent": {"C 2p": 82, "S 3p": 3, "N 2p": 3, "H 1s": 3, "O 2p": 2, "the rest": 7}, "shares_of_the_highest_filled_state_percent": {"C 2p": 90, "N 2p": 5, "O 2p": 4, "the rest": 1}, "shares_of_the_lowest_empty_state_percent": {"C 2p": 81, "S 3p": 4, "H 1s": 3, "O 2p": 3, "N 2p": 2, "the rest": 7}}, "ground_state": {"method": "r²SCAN+rVV10", "program": "our DFT code", "energy_above_hull_meV_per_atom": 514, "magnetic_order": "none"}, "notes_on_the_results": {"notes": ["The remaining notes are on the crystal's structure and ground state.", "Its volume ends 5% smaller than in the measured structure from which it began. The calculation leaves out thermal and zero-point expansion."]}, "run_times": {"this_property": ["Our DFT code, r²SCAN+rVV10 single point with density of states (50 atoms, 54 k-points, 432-point k-mesh for the density of states): 1.9 min on 16 vCPUs (AMD EPYC)."]}}